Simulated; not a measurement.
{"formula": "C14S4F8", "space_group": "P2_1/c", "property": "orbital make-up of the electronic states", "method": {"name": "r²SCAN+rVV10, with Löwdin's projections of the states", "program": "our DFT code", "known_error": "In our tests on 61 crystals, our DFT code and VASP agreed within 0.05 eV on a centre and 1 point on a share nine times in ten, but another choice of orbitals often changes a share by 10 to 60% of itself, and typically moves a centre by 0.1 eV, or by 0.3 for an early metal's d and 0.7 for a metal's p."}, "notes": ["Our DFT code projects the states on free atoms' orbitals, made orthogonal by Löwdin's method, and our own script averages over energy, so counts and shares are approximate.", "A shell's centre is the mean energy of the middle 80% of its filled states, over all its element's atoms, and its marks are the means around their 10% and 90% points. Its count includes its share of the bonds, so a formally empty shell has one too.", "Energies are from the valence-band top, and states are counted down to −12 eV. A shell may have gaps between its marks, so its centre is a mean and needn't be a level. Weight in a distant band can pull a mark far out, and the centre too.", "The shares of the highest filled and the lowest empty state are means over any states that are degenerate with them. Those within 0.3 eV can differ, since a flatter band nearby can outweigh that state.", "The rest of the states lies in shells that aren't named, such as most elements' outer s, or in no orbital, as between the atoms.", "The remaining notes are on the crystal's structure and ground state.", "In a crystal of molecules, the gap in r²SCAN+rVV10 was typically 35 to 45% narrower than by G₀W₀ in our tests."], "caution": "Some of these results are doubtful; see the notes after them.", "structure": {"cell": {"a": 12.343, "b": 3.867, "c": 14.665, "beta": 98.49}, "sites": [["C", "4e", 0.0185, 0.0115, 0.4592], ["C", "4e", 0.1875, 0.507, 0.1296], ["C", "4e", 0.226, 0.0161, 0.5447], ["C", "4e", 0.2526, 0.6633, 0.2035], ["C", "4e", 0.3285, 0.6182, 0.0361], ["C", "4e", 0.3554, 0.7071, 0.6947], ["C", "4e", 0.3935, 0.7285, 0.6105], ["S", "4e", 0.0561, 0.1445, 0.6438], ["S", "4e", 0.1452, 0.198, 0.4473], ["F", "4e", 0.2172, 0.6969, 0.2845], ["F", "4e", 0.3662, 0.6058, 0.9557], ["F", "4e", 0.4157, 0.5546, 0.766], ["F", "4e", 0.4901, 0.5946, 0.6009]], "relaxed_in": "r²SCAN+rVV10", "starting_structure": "a measured one from the Crystallography Open Database"}, "values": {"filled_shells": {"C 2p": {"electrons_per_atom": 2.3, "centre_eV": -6.36, "lower_mark_eV": -10.7, "upper_mark_eV": -1.7}, "S 3p": {"electrons_per_atom": 3.8, "centre_eV": -3.82, "lower_mark_eV": -7.8, "upper_mark_eV": -0.8}, "F 2p": {"electrons_per_atom": 5.1, "centre_eV": -7.15, "lower_mark_eV": -10.2, "upper_mark_eV": -4.3}}, "shares_within_0.3_eV_of_the_valence_band_top_percent": {"S 3p": 65, "C 2p": 30, "F 2p": 1, "the rest": 3}, "shares_within_0.3_eV_of_the_conduction_band_bottom_percent": {"C 2p": 72, "S 3p": 10, "F 2p": 4, "the rest": 14}, "shares_of_the_highest_filled_state_percent": {"S 3p": 63, "C 2p": 33, "F 2p": 2, "the rest": 3}, "shares_of_the_lowest_empty_state_percent": {"C 2p": 73, "S 3p": 10, "F 2p": 4, "the rest": 14}}, "ground_state": {"method": "r²SCAN+rVV10", "program": "our DFT code", "energy_above_hull_meV_per_atom": 339, "magnetic_order": "none"}, "notes_on_the_results": {"notes": ["What a shell has below the lowest energy that is counted, as in the 2s bands of N, O and F, is left out, so its count can be short. That limit may run through a band here, so the marks and centres of C 2p and F 2p may depend on it.", "The remaining notes are on the crystal's structure and ground state.", "Its volume ends 5% smaller than in the measured structure from which it began. The calculation leaves out thermal and zero-point expansion."]}, "run_times": {"this_property": ["Our DFT code, r²SCAN+rVV10 single point with density of states (52 atoms, 63 k-points, 280-point k-mesh for the density of states): 2.3 min on 16 vCPUs (Intel Xeon)."]}}